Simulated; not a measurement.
{"fragment": "CCHCHCHCCH2CH2CHO", "formula": "C8H8O", "face": "Rh(111)", "about": "Part of a network of reactions for the thermal atomic layer deposition of Rh on itself. The slab was cut from the crystal at rev-vdW-DF2's lattice (a = 3.811 Å), and is 6.6 Å thick, with its lowest 50% of atoms held. In rev-vdW-DF2's tests of this slab with Cl, CO and an adatom, a finer k-mesh than the energies' moved an energy of adsorption by up to 0.01 eV (0.6%), a wider cell (where the site was the same) by 0.04 eV (2.1%), and more held layers by 0.06 eV (3.0%), where the percentages are of those energies' mean size. The clean slab has no moment in rev-vdW-DF2, but r²SCAN+rVV10 has a magnetic state that is 3 meV an atom lower, which isn't used.", "method": "Plane-wave PAW DFT. rev-vdW-DF2 made the structures and vibrations, from starts that learned potentials proposed, and r²SCAN+rVV10, optB88-vdW and RPBE are single points on those structures. optB88-vdW is close kin to rev-vdW-DF2, so their agreement shows little, and RPBE has no dispersion, so it binds large fragments too weakly. A star marks what is adsorbed. Each fragment is alone in its cell on a clean face, where a film that grows is crowded and rough. Energies are electronic, with no zero-point energy unless they say so. The slab is Rh64, with its lowest 32 atoms held, in a cell of 1.01 nm² by 22.5 Å, with a dipole correction. Its k-mesh is 2×2 shifted for structures and 3×3 shifted for energies, which are extrapolated from a Gaussian smearing of 0.2 eV. Each energy had a search for lower electronic states. rev-vdW-DF2's also tested for a magnet, and the other methods have spin only where it found one. Free molecules and solids were relaxed in rev-vdW-DF2 too, in cells and meshes of their own, and each method has one cutoff for them and the slab. Atoms count as bonded within 1.22 times the sum of their covalent radii plus 0.1 Å, and hollows of different stacking aren't told apart. Wavenumbers are with the slab held still, so by the reduced mass the stretch of a bond to one of its atoms is too low, by up to about half where that atom is much the lighter.", "search": "The learned potential PET-MAD relaxed 112 starts, which were made by docking it at random sites. It then tried 96 changes to the lowest. Another learned potential relaxed 144 more starts. DFT relaxed 5 of the proposed structures.", "known_errors": ["Against 9 binding energies of H, O and small molecules on Ru, Rh and Ir, derived from measurements, the mean absolute error was 0.33 eV (29% of the mean size) in rev-vdW-DF2, 0.49 (43%) in r²SCAN+rVV10, 0.33 (29%) in optB88-vdW and 0.29 (25%) in RPBE. In rev-vdW-DF2, all of them were too strong. RPBE's error is mostly that of NH₃ and two alkanes, which it binds too weakly or not at all. In rev-vdW-DF2, 7 differences between them of over 0.2 eV (0.61 on average) were 25% off, and 100% had the right sign. So rev-vdW-DF2 missed our pass mark (0.2 eV and 25%, with differences under 50% off and 85% right in sign). Trends between faces are barely tested. No measured case had a halogen, a precursor or a large ligand, or was on Mo or a compound.", "A random 75 early fragments were searched again, about three times as hard and from another seed. In rev-vdW-DF2 that found a state over 0.1 eV lower (3% of a mean formation energy) in 6 of them, by at most 0.8 eV. The larger ones among them had had about 50 to 65 starts on PET-MAD, where later ones have 112."], "first_starts_that_became_something_else_on_PET-MAD": {"cyclo[C(CH2CH2CHO)CCHCHCH]*": 4, "CCHCHCCCH2CH2CHO* + H*": 2, "cyclo[C(CHCHCHC)CH2CH2CHO]*": 2, "cyclo[C(CH2CH2CO)CH(CHC)CH]* + H*": 1, "others": 5}, "formation_energy_eV": {"reaction": "8 CH4(g) + H2O(g) → CCHCHCHCCH2CH2CHO* + 13 H2(g)", "rev-vdW-DF2": 7.03, "r²SCAN+rVV10": 7.68, "optB88-vdW": 7.14, "RPBE": 10.55, "range": "3.52 eV, 43% of their mean size (0.65 eV without RPBE)", "signs": "agree"}, "in_rev-vdW-DF2": {"bonded": "C to 3 Rh; C to 1 Rh (×4); C to 2 Rh; O to 2 Rh", "bonds_to_the_slab_Å": {"C1–Rh(s)": [1.97, 1.97, 2.05], "C2–Rh(s)": [2.17], "C4–Rh(s)": [2.28], "C6–Rh(s)": [2.14], "C8–Rh(s)": [2.04, 2.12], "C15–Rh(s)": [2.08], "O17–Rh(s)": [2.17, 2.19]}, "own_bonds_Å": {"C1–C2": 1.43, "C2–C4": 1.46, "C4–C6": 1.43, "C6–C8": 1.47, "C8–C9": 1.53, "C9–C12": 1.53, "C12–C15": 1.51, "C15–O17": 1.39}, "bader_charge_e": -0.92, "bader_charges_e": {"C1": -0.34, "C2": -0.06, "C4": -0.07, "C6": -0.07, "C8": -0.18, "C9": 0.05, "C12": 0.04, "C15": 0.43, "O17": -0.94}, "work_function_eV": {"clean": 5.43, "with_it": 4.4}, "d_band_centre_of_the_bonded_atoms_when_clean_eV": -1.77, "largest_move_of_a_slab_atom_Å": 0.21, "wavenumbers_cm-1": "111 151 160 200 244 278 298 326 347 355 405 444 460 486 505 517 537 600 760 765 779 812 847 873 908 923 954 1017 1028 1056 1080 1141 1143 1157 1201 1269 1298 1306 1317 1332 1376 1390 1392 2837 2846 2871 2895 2917 2976 3034 3054", "poses_and_their_eV_above_it_on_the_structures_mesh": [["C to 3 Rh; C to 1 Rh (×4); C to 2 Rh; O to 2 Rh", 0.0], ["C to 3 Rh; C to 1 Rh (×4); C to 2 Rh; H to 1 Rh; O to 1 Rh", 0.04], ["C to 3 Rh; C to 1 Rh (×4); C to 2 Rh; O to 1 Rh", 0.04]], "structure_Å": "C1 0.00 0.00 1.29; C2 1.13 -0.30 2.10; H3 1.17 -1.19 2.73; C4 2.19 0.70 2.26; H5 3.08 0.36 2.80; C6 2.03 2.11 2.11; H7 2.76 2.73 2.66; C8 0.77 2.79 1.75; C9 0.06 3.38 2.96; H10 0.85 3.74 3.65; H11 -0.41 2.53 3.49; C12 -0.97 4.49 2.79; H13 -1.35 4.78 3.79; H14 -0.50 5.40 2.35; C15 -2.13 4.03 1.95; H16 -2.50 3.04 2.29; O17 -3.20 4.89 1.76; Rh(s) -1.39 -0.80 0.15; Rh(s) 1.37 -0.85 0.02; Rh(s) -0.05 1.63 0.18; Rh(s) 2.73 1.49 0.19; Rh(s) 1.30 3.87 0.10; Rh(s) -1.42 3.84 0.00; Rh(s) -4.10 3.89 0.03; Rh(s) -2.72 6.16 0.07"}, "doubts": ["Some of these results are doubtful; see the notes after them."], "notes_on_the_results": {"doubts": ["In DFT 1 of its 5 starts didn't stay whole, and the lowest of those became CCHCHCHCCH2CH2CO* + H*, so this minimum may be a high and short-lived one, whose energy is no guide to how strongly the face binds it."]}, "run_times": ["a search for a fragment's poses with the learned potential PET-MAD (81 atoms): 654 s on 16 vCPUs (AMD EPYC).", "relaxations with a learned potential, and not DFT (81 atoms): 38 s on one shared H100.", "rev-vdW-DF2 relaxation of a slab, 6 runs (64 to 81 atoms): 27 to 231 s each on 16 vCPUs (AMD EPYC).", "rev-vdW-DF2 single point on a slab, with a search for lower electronic states, 3 runs (64 to 81 atoms): 21 to 383 s each on 16 vCPUs (AMD EPYC).", "r²SCAN+rVV10 single point on a slab, with a search for lower electronic states, 2 runs (64 to 81 atoms): 103 to 181 s each on 16 vCPUs (AMD EPYC).", "optB88-vdW single point on a slab, with a search for lower electronic states, 2 runs (64 to 81 atoms): 43 to 73 s each on 16 vCPUs (AMD EPYC).", "RPBE single point on a slab, with a search for lower electronic states, 2 runs (64 to 81 atoms): 26 to 47 s each on 16 vCPUs (AMD EPYC).", "rev-vdW-DF2 force constants of an adsorbate by finite differences in the DFT code, 3 runs (81 atoms): 495 to 749 s each on 16 vCPUs (AMD EPYC)."]}